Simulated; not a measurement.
{"formula": "Na2CdGe2S6", "space_group": "Cc", "property": "relaxed structure and ground state", "method": {"name": "AM05", "program": "VASP 6.6.1", "in_general": "The crystal is relaxed with density functional theory in VASP, a plane-wave PAW code, using AM05, a GGA functional, with spin. DFT starts from a learned potential's guess (PET-MAD or PET-OMat) where that lies near the starting structure, and from the starting structure too where the guess goes far. A few collinear magnetic orders are tried wherever a moment survives, and the relaxation keeps the starting symmetry unless such an order lowers it. All this is at 0 K, for perfectly ordered crystals, without zero-point energy, spin–orbit coupling, a Hubbard U or long-range dispersion forces. VASP gives the energies, forces and stresses, and our own optimiser moves the atoms and the cell, with the stress corrected for the finite cutoff."}, "values": {"volume_Å3_per_atom": 24.76, "density_g_per_cm3": 3.02, "band_gap_eV": 2.35, "least_direct_gap_eV": 2.35, "magnetic_order": "none"}, "structure": {"cell": {"a": 7.443, "b": 12.72, "c": 11.661, "beta": 99.39}, "sites": [["Na", "4a", 0, 0.0122, 0], ["Na", "4a", 0.1036, 0.2965, 0.6373], ["Cd", "4a", 0.164, 0.2474, 0.2906], ["Ge", "4a", 0.0366, 0.6382, 0.5149], ["Ge", "4a", 0.3591, 0.0233, 0.7654], ["S", "4a", 0.0987, 0.0534, 0.2738], ["S", "4a", 0.1096, 0.4309, 0.8499], ["S", "4a", 0.295, 0.3417, 0.132], ["S", "4a", 0.3538, 0.1864, 0.818], ["S", "4a", 0.3633, 0.2783, 0.4858], ["S", "4a", 0.3892, -0.0022, 0.5764]], "relaxed_in": "AM05", "starting_structure": "a measured one from the Crystallography Open Database", "before_relaxation": {"space_group": "Cc", "cell": {"a": 7.312, "b": 12.672, "c": 11.528, "beta": 98.87}, "sites": [["Na", "4a", 0, 0.0115, 0], ["Na", "4a", 0.1003, 0.3, 0.6318], ["Cd", "4a", 0.1667, 0.2487, 0.2923], ["Ge", "4a", 0.0409, 0.6372, 0.5148], ["Ge", "4a", 0.3569, 0.0246, 0.7662], ["S", "4a", 0.0958, 0.0547, 0.2756], ["S", "4a", 0.1126, 0.4341, 0.8487], ["S", "4a", 0.3017, 0.3436, 0.1314], ["S", "4a", 0.3496, 0.1869, 0.8219], ["S", "4a", 0.3713, 0.2794, 0.4874], ["S", "4a", 0.3872, 0.0006, 0.5772]]}}, "measured": ["Measured at an unlisted temperature: a = 7.312 Å, b = 12.672 Å, c = 11.528 Å and β = 98.87° (Li et al., Dalton Transactions, 2017; COD 7041835). The relaxed volume is 3.2% larger. In the measured cell, the relaxed fractional coordinates put every atom within 0.09 Å of its measured place."], "notes_on_the_results": {"notes": ["Relaxed Na₂CdGe₂S₆: space group Cc, 22 atoms in the primitive cell, 24.76 Å³ per atom, 3.02 g/cm³", "Neighbours: Na1 has 6 S at 2.85 to 3.30 Å. Na2 has 5 S at 2.83 to 3.04 Å. Cd has 4 S (1 at 2.52, 2 at 2.53 and 1 at 2.54 Å) [CdS₄ tetrahedron, angles 100 to 120°]. Ge1 and Ge2 have 4 S at 2.17 to 2.29 Å [GeS₄ tetrahedron, angles 98 to 116°]. S1 and S3 have 1 Ge at 2.18 to 2.19 Å, 1 Cd at 2.52 to 2.53 Å (Ge–S–Cd 96 to 106°) and 2 Na at 2.89 to 3.20 Å. S2 and S6 have 2 Ge at 2.26 to 2.29 Å (106 to 109° apart) and 2 Na at 2.89 to 3.30 Å. S4 has 1 Ge at 2.17 Å, 1 Cd at 2.53 Å (Ge–S–Cd 103°) and 1 Na at 2.93 Å. S5 has 1 Ge at 2.19 Å, 1 Cd at 2.54 Å and 2 Na at 2.83 and 2.85 Å. The shortest Cd–Ge distance is 3.52 Å, Ge–Ge 3.63 Å and Na–Ge 3.77 Å.", "Elemental S couldn't be calculated in AM05, so there is no formation energy.", "Magnetism: no moments survive from a start with parallel spins.", "Band gap (AM05): 2.35 eV, direct, at Γ."]}, "run_times": {"this_calculation": ["The learned potential PET-MAD, first guess at the structure, which DFT may not use (22 atoms): 12 s on 4 vCPUs (AMD EPYC).", "VASP, AM05 single point, 2 runs (22 atoms): 96 s (12 k-points, spin-polarised, light settings) and 2.0 min (45 k-points) on 32 vCPUs (AMD EPYC).", "The learned potential PET-OMat, finite-difference Hessian to precondition DFT's relaxation (22 atoms): 19 s on 4 vCPUs (AMD EPYC).", "VASP, AM05 relaxation (22 atoms, 12 k-points, 3 steps): 3.2 min on 32 vCPUs (AMD EPYC).", "VASP, AM05 single point with band energies (22 atoms, 18 k-points, bands at 58 k-points): 5.9 min on 32 vCPUs (AMD EPYC).", "Together these used 6.8 vCPU-hours."]}}